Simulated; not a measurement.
{"formula": "HfTiO4", "space_group": "I4_1/a", "property": "point defect", "of": {"defect": "Ti on Hf's site"}, "method": {"name": "r²SCAN supercell at one k-point, searched from several starting structures in PBEsol, relaxed in VASP, given its energies by single points in our DFT code, corrected for its size, and set against HSE06's band edges", "program": "VASP 6.6.1 for the supercells' structures, with our DFT code for their energies, our DFT code for the band edges and the permittivity, and pydefect 0.10.1 for the correction", "known_error": "This sort of defect wasn't checked systematically, but donors' levels deeper than 0.1 eV were 0.4 eV from measured ones on average, and anion vacancies' 0.6 eV; formation energies were 0.5 eV off for Schottky and Frenkel pairs, nearly all in halides, and a like calculation of neutral oxygen vacancies was 0.8 eV off. All those tests but the oxygen vacancies' had VASP's energies for the supercells, and not our DFT code's. The cells weren't relaxed again in our DFT code, which would usually change the energies only slightly. A capture's relaxation and emission peak are more sensitive to that."}, "notes": ["Charges from +2 to −2 were calculated, in a supercell of 96 atoms whose images lie 9.9 Å apart. There, at one mean-value k-point, away from Γ, VASP relaxed 20 defect structures with PBEsol, and then, with r²SCAN, the best at each charge that the defect held. A relaxation stops, often at its first step in the second functional, once it is predicted to gain under 4 meV more in the first or 8 meV in the second, and that gain is counted. One that runs out of steps may have up to 50 meV left. The size correction (after Kumagai and Oba) uses a static permittivity of 16 to 34 by axis.", "Where Ti has a partly filled d or f shell, its levels are less sure, since r²SCAN misplaces such a shell.", "The remaining notes are on the crystal's structure and ground state.", "In a wide-gap oxide of Ti, V, Nb, Ta, Mo or W, the gap in r²SCAN is typically 0 to 15% below the measured edge of absorption, by our tests."], "values": {"host_band_gap_eV": 4.97, "stable_charges": [2, 0, -1, -2], "transition_levels": [{"charges": "+2/0", "above_valence_band_eV": 0.72, "below_conduction_band_eV": 4.24}, {"charges": "0/-1", "above_valence_band_eV": 3.76, "below_conduction_band_eV": 1.2}, {"charges": "-1/-2", "above_valence_band_eV": 4.35, "below_conduction_band_eV": 0.62}], "formation_energy_with_fermi_level_at_valence_band_top_eV": {"+2": null, "0": 0.67, "-1": 4.43, "-2": 8.78}, "formation_energy_with_fermi_level_in_mid_gap_eV": 0.67, "growth_for_these_energies": {"favours_the_defect": "most", "chemical_potentials_from_elements_at_0_K_eV": {"Ti": -1.95, "Hf": -3.38}, "in_equilibrium_with": ["the phases into which the crystal would decompose, in its place", "solid HfO₂ from the Materials Project", "solid TiO₂ from the Materials Project"]}, "unpaired_electrons": {"+2": null, "0": 0, "-1": 1, "-2": 2}, "capture_of_a_carrier": {"charge_before": -1, "captures": "hole", "zero_phonon_line_eV": 3.76, "relaxation_energy_eV": 0.64, "mean_phonon_energy_meV": 79, "huang_rhys_factor": null, "classical_barrier_to_nonradiative_capture_eV": null, "emission_peak_if_radiative_eV": 3.12, "emission_width_at_300_K_eV": 0.55}}, "structure": {"origin_choice": 2, "cell": {"a": 4.944, "c": 10.421}, "sites": [["Hf", "4a", 0, 0.25, 0.125], ["Ti", "4b", 0, 0.25, 0.625], ["O", "16f", 0.1862, 0.0172, 0.2885]], "relaxed_in": "r²SCAN", "starting_structure": "a calculated one from the Alexandria database"}, "ground_state": {"method": "r²SCAN", "program": "our DFT code", "energy_above_hull_meV_per_atom": 19, "magnetic_order": "none"}, "notes_on_the_results": {"notes": ["Aligned by the mean electrostatic potential, HSE06's valence-band top lies 0.67 eV below r²SCAN's, and its conduction-band bottom 0.64 eV above r²SCAN's, whose gap is 3.66 eV with the supercell's settings. These values leave out spin–orbit coupling, which hardly changes the ground state's gap. Unless it is said below, a deep level stays put while those edges move, so its depth changes by that edge's shift.", "The formation energies and levels are from single points in our DFT code with r²SCAN, at the same k-point, on the structures that VASP relaxed: the perfect cell's and the defect's at charges of +2, 0, −1 and −2, and also as the trapped hole distorts it. The elements' energies are our DFT code's too, as the chemical potentials are. The structures, the spins, the orbitals that decide which states count and the relaxation that follows a capture are VASP's. So are r²SCAN's own gap and band edges above, and the energy by which the perfect crystal traps a carrier, which therefore compares only roughly with the energies here.", "The level (+2/0) takes more than one electron at once (negative U), and there the charge +1 lies 0.25 eV higher with its hole self-trapped (and its self-interaction taken out).", "At a charge of 0, it has 6 O at 1.91 to 2.17 Å, where Hf had 8 O at 2.13 to 2.25 Å (of which 2 O are now 2.78 to 2.82 Å away). At a charge of −1, with one unpaired electron and 69% of the atoms' spin on one Ti, it has 6 O at 2.01 to 2.16 Å, where Hf had 8 O at 2.13 to 2.25 Å (of which 2 O are now 2.82 to 2.85 Å away), and lies 0.3 Å off the site. At a charge of +2, it has 7 O at 1.95 to 2.28 Å, where Hf had 8 O at 2.13 to 2.25 Å (of which 1 O is now 2.95 Å away), and lies 0.4 Å off the site, and one O atom has moved 1.3 Å off its site, and two O have formed a bond of 1.47 Å. At a charge of −2, with two unpaired electrons and 33% of the atoms' spin on one Ti, it has 6 O at 2.01 to 2.14 Å, where Hf had 8 O at 2.13 to 2.25 Å (of which 2 O are now 2.88 Å away), and lies 0.3 Å off the site.", "These energies put the crystal 19 meV per atom above its competing phases of other formulas, which is within the functional's error, so it is taken as level with them, which narrows the chemical potentials' range or fixes them.", "At a charge of −1 the defect can capture a hole from the valence-band top, which frees 3.76 eV. The atoms then move, by 1.3 amu^½ Å in mass-weighted distance, and give 0.64 eV to phonons, so the emission peaks at 3.12 eV. Of that relaxation, 0.27 eV is the correction for the cell's size, mostly for the ions' polarisation beyond it. The motion and its forces are only those within the cell. By the forces that set off that motion, the phonons' mean energy is 79 meV. That makes the band 0.53 eV wide at half its height in the cold, and 0.55 eV at 300 K. The classical barrier to capture and the Huang–Rhys factor are too sensitive to the small forces that were left on the initial structure to be given. Any error in HSE06's gap passes into these energies. Stiff modes rule the phonons' mean energy, so a Huang–Rhys factor made from it would be a lower bound. This isn't the light of a transition within Ti's own d or f shells, which wasn't calculated. The hole is taken from its band's edge, though by this method it first traps itself in this crystal, by 0.51 eV, which would lower the zero-phonon line by as much. In our tests in GaN, this method's emission peaks were 0.15 to 0.9 eV too low.", "With the Fermi level at the valence-band top, the formation energy is 0.20 eV at a charge of +1. By these runs that charge is never stable.", "O₂ is taken as no richer than at 1000 K and 1 bar, and all else is at 0 K. With the Fermi level near enough to the valence-band top, or less than 0.58 eV below the conduction-band bottom, its energy is below zero, so it would form until it had pushed the Fermi level back.", "The level (−1/−2) lies inside r²SCAN's own conduction band, and would leave the gap if it moved with that edge to HSE06's. By this method, but for the move of the valence-band top to HSE06's, the last hole at a charge of +2 is bound hardly more deeply, if at all, than one that traps itself in the perfect crystal, which gains 0.51 eV with its self-interaction avoided. So it may belong or pass to the host, and that charge may not be stable. By this method, the last electron at a charge of −2 is bound hardly more deeply, if at all, than one that traps itself in the perfect crystal, which gains 0.65 eV with its self-interaction avoided. So it may belong or pass to the host, and that charge may not be stable. Each charge's spin was chosen at a k-point that splits degenerate levels, and in PBEsol unless another came close there, so a higher one may be the true one. An electron that might trap itself beside it wasn't sought. This Ti has no valence electron left to give once the defect's charge is 0, so at +2 the further holes are on the host's atoms. Only the nearest neighbours are listed, so longer bonds may be left out. In such a compound of Ti, HSE06's gap may be too wide as well as too narrow, and the levels' depths err with it. The edges' error also passes into the formation energies of charged states, and of those with a shallow or localised carrier.", "With two or more holes, this defect may have a lower structure than the search found, since the atoms around it can then bond or move in more ways than were tried. So the values that this is likeliest to change aren't given, and the others are for the structures that were found."]}, "run_times": {"this_property": ["Our DFT code, r²SCAN single point (12 atoms, 75 k-points): 7 s on 4 vCPUs (Intel Xeon).", "Our DFT code, HSE06 single point with band energies (12 atoms, 4×4×4 k-mesh, bands at 3 k-points): 39 s on 16 vCPUs (AMD EPYC).", "Our DFT code, r²SCAN single point with band energies (12 atoms, 147 k-points, bands at 4 k-points): 9 s on 4 vCPUs (AMD EPYC).", "Our DFT code, r²SCAN DFPT Γ-point phonons, permittivity and Born charges with their ground state (12 atoms, 75 k-points, further k-points of its own for the field's response): 19 s on 16 vCPUs (AMD EPYC).", "pydefect, finite-size charge corrections, 29 runs: 3 to 6 s each on 4 vCPUs, summing to 1.9 min.", "Our DFT code, r²SCAN single point, 6 runs (96 atoms, 1 k-point): from 27 s to 2.7 min on 4 vCPUs, summing to 8.2 min.", "Our DFT code, r²SCAN single point with band energies (12 atoms, 147 k-points, bands at 18 k-points): 8 s on 4 vCPUs (Intel Xeon).", "Its runs, timed or not, include those on the perfect crystal, and any on an element, but not those behind its hull of competing phases."]}}